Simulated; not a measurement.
{"formula": "BaPdH2Cl8", "space_group": "P-1", "property": "Bader charges", "method": {"name": "r²SCAN+rVV10, with Bader's analysis of the density", "program": "our DFT code", "known_error": "In our tests on over 100 crystals, our DFT code's and VASP's mean charges of an element differed by 0.01 e in the median, and by about 0.3 e at most, in perchlorates, where our DFT code's match a calculation with all the electrons."}, "notes": ["Sites are numbered by element in the order of the structure's list, and are given only where an element's atoms differ by 0.05 e or more.", "A Bader charge is not an oxidation state: in a salt it's usually smaller, and in an alloy it also counts how the atoms share the space.", "Our own script averages the atoms' charges, and gives any maximum of the density on a bond between two like atoms of a non-metal or metalloid to those atoms.", "The remaining notes are on the crystal's structure and ground state.", "In our tests on compounds of Rh, Ir, Pd, Pt or Au with oxygen or a halogen, the gap in r²SCAN+rVV10 was typically 30 to 50% narrower than HSE06's, which may itself be too wide."], "caution": "The crystal's structure or ground state is in some doubt; see the notes after the results.", "values": {"mean_charges_e": {"Ba": 1.66, "Pd": 1.04, "H": 0.4, "Cl": -0.44}, "charges_of_unlike_sites_e": {"Cl1": -0.43, "Cl2": -0.44, "Cl3": -0.42, "Cl4": -0.47}, "mean_basin_volumes_Å3": {"Ba": 26.6, "Pd": 12.5, "H": 3.1, "Cl": 27.1}}, "structure": {"cell": {"a": 5.968, "b": 7.169, "c": 6.339, "alpha": 85.65, "beta": 82.39, "gamma": 77.54}, "sites": [["Ba", "1a", 0, 0, 0], ["Pd", "1e", 0.5, 0.5, 0], ["H", "2i", 0.6259, 0.7974, 0.6057], ["Cl", "2i", 0.1379, 0.575, 0.1975], ["Cl", "2i", 0.2009, 1.111, 0.445], ["Cl", "2i", 0.3506, 0.6717, 0.7051], ["Cl", "2i", 0.4372, 0.2158, -0.1094]], "relaxed_in": "r²SCAN+rVV10", "starting_structure": "a calculated one from the Alexandria database"}, "ground_state": {"method": "r²SCAN+rVV10", "program": "our DFT code", "energy_above_hull_meV_per_atom": 23, "magnetic_order": "none"}, "notes_on_the_results": {"notes": ["The remaining notes are on the crystal's structure and ground state.", "The crystal's relaxation moved far from the starting structure.", "The crystal's strongest bonds, judged by their lengths, formed layers before its relaxation, and now form a three-dimensional network."]}, "run_times": {"this_property": ["Our DFT code, r²SCAN+rVV10 single point with Bader charges (12 atoms, 160 k-points): 11 s on 16 vCPUs (Intel Xeon)."]}}